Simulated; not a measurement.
{"formula": "BaAg3In3", "space_group": "Pmmn", "property": "optical response and colour of a metal", "method": {"name": "r²SCAN", "program": "dft", "known_error": "In our tests on 21 metals, its reflectance near 633 nm missed the measured one by 4 percentage points in the median, but by 19 to 28 in copper, TiN and AuAl₂, and in an earlier test by 38 in VN."}, "notes": ["The spectrum is that of independent particles, without local fields or spin–orbit coupling. The free electrons' damping isn't calculated, but taken as 0.1 eV. The transitions between bands are smeared by 0.1 eV, and their lifetimes, which would smooth peaks and dips, are left out.", "A reflectance is a flat surface's at normal incidence, and the colour is that of its mirror reflection in daylight. They and ε are means over polarisations. The film is free-standing and has that mean ε, and the sunlight is AM1.5G. The sphere is far smaller than the wavelength, and a value for a range is a mean over photon energy. The dip is the lowest clear local minimum from 390 to 750 nm, and its place is only rough.", "r²SCAN puts the filled d bands of Ag too high, so any transitions from them begin too low, in a true metal by some tenths of an eV.", "The lowest plasmon is taken as the first energy at which ε₁ rises through zero with an ε₂ under 2, or under 5 if that zero is sharp. The strongest peak of energy loss can lie far higher. Over 8 eV ε₁ often grazes zero, so the plasmon can be many eV wide, and another zero could have counted. Its energy hasn't been tested against measurement."], "values": {"unscreened_plasma_energy_of_free_electrons_eV": 4.31, "least_unscreened_plasma_energy_over_polarisations_eV": 3.56, "polarisation_of_plasmon_and_onset": "along a", "lowest_plasmon_eV": 9.9, "interband_onset_eV": null, "reflectance_percent": {"450 nm": 61, "550 nm": 60, "633 nm": 63, "650 nm": 65}, "permittivity_at_633_nm": {"ε1": -9.0, "ε2": 14}, "dip_in_reflectance": {"wavelength_nm": 520, "reflectance_percent": 59}, "interband_ε2": {"0.5 eV": 90, "0.75 eV": 63, "1 eV": 48, "1.25 eV": 34, "1.5 eV": 23, "2 eV": 14, "3 eV": 10, "5 eV": 3.7}, "plasmonic_quality_−ε1/ε2_at_633_nm": 0.64, "colour_CIELAB": {"L*": 82, "a*": 2, "b*": -1, "C*": 3}, "sunlight_absorbed_by_an_opaque_piece_percent": 31, "daylight_through_a_10_nm_film_percent": 29, "width_of_hyperbolic_range_eV": 0.0, "absorption_of_a_small_sphere_in_water_um2_per_um3": {"400 to 700 nm": 18, "700 to 1350 nm": 4.0}, "mean_interband_ε2_from_800_to_2500_nm": 49}, "structure": {"origin_choice": 2, "cell": {"a": 4.748, "b": 7.828, "c": 9.287}, "sites": [["Ba", "2a", 0.25, 0.25, 0.2412], ["Ag", "2b", 0.25, 0.75, 0.4426], ["Ag", "4e", 0.25, 0.0333, 0.9177], ["In", "2b", 0.25, 0.75, 0.1272], ["In", "4e", 0.25, 0.0558, 0.6148]], "relaxed_in": "r²SCAN", "starting_structure": "a calculated one, made by putting other elements into a structure from the Materials Project or the Crystallography Open Database and relaxing it with the learned potential PET-OMat"}, "ground_state": {"method": "r²SCAN", "program": "dft", "energy_above_hull_meV_per_atom": 26, "magnetic_order": "none"}, "notes_on_the_results": {"notes": ["The free electrons' plasma energy is 4.31 eV (5.0 along a, 4.2 along b and 3.6 along c). The plasmon is given for light polarised along a, where the crystal conducts best. With the transitions between bands, the lowest plasmon lies at 9.90 eV, where that polarisation's ε₁ rises through zero and ε₂, with the free electrons' part, is 0.88.", "For light polarised along a, the ε₂ of the transitions between bands is already over 1 at 0.3 eV, the lowest energy that is looked at, so no onset is given. A clear window, in which it stays under 1 just above the plasmon, is looked for only where the plasmon lies under 5 eV.", "At 633 nm, by axis, ε is −13 + 16i along a, −4.8 + 14i along b and −8.9 + 12i along c. Depending on the polarisation, it reflects 70% along a, 56% along b and 64% along c, a contrast of 14 points.", "The absorption of a small sphere of it in water has no strong, clear peak between 0.5 and 5 eV, but rises to 131 μm² per μm³ by 5 eV. The sphere's plasmon needs ε₁ near −3.5 and a small ε₂."]}, "run_times": {"this_property": ["r²SCAN single point with independent-particle optics (14 atoms, 200 k-points, 100-point k-mesh for the optics, 214 bands, k·p interpolation between the k-points): 3.6 min on 4 vCPUs (AMD EPYC)."]}}